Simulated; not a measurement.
{"formula": "TiCoPtZn", "space_group": "F-43m", "property": "optical response and colour of a metal", "method": {"name": "r²SCAN", "program": "dft", "known_error": "In our tests on 21 metals, its reflectance near 633 nm missed the measured one by 4 percentage points in the median, but by 19 to 28 in copper, TiN and AuAl₂, and in an earlier test by 38 in VN."}, "notes": ["The spectrum is that of independent particles, without local fields or spin–orbit coupling. The free electrons' damping isn't calculated, but taken as 0.1 eV. The transitions between bands are smeared by 0.1 eV, and their lifetimes, which would smooth peaks and dips, are left out.", "A reflectance is a flat surface's at normal incidence, and the colour is that of its mirror reflection in daylight. They and ε are means over polarisations. The film is free-standing and has that mean ε, and the sunlight is AM1.5G. The sphere is far smaller than the wavelength, and a value for a range is a mean over photon energy.", "These are the figures of the magnetic order that is given, and can change much with that order. The plasma energy and colour can be far off if the moments are false. Its magnetic order, with its orbitals, has less symmetry than the structure, and so adds to any difference between polarisations. Domains, or warmth, would average that part out.", "The lowest plasmon is taken as the first energy at which ε₁ rises through zero with an ε₂ under 2, or under 5 if that zero is sharp. The strongest peak of energy loss can lie far higher. Over 8 eV ε₁ often grazes zero, so the plasmon can be many eV wide, and another zero could have counted. Its energy hasn't been tested against measurement.", "The remaining notes are on the crystal's structure and ground state.", "r²SCAN can give a metal moments that are too large, or that the real one lacks, and can choose the wrong order."], "values": {"unscreened_plasma_energy_of_free_electrons_eV": 3.36, "lowest_plasmon_eV": 14.58, "interband_onset_eV": null, "reflectance_percent": {"450 nm": 56, "550 nm": 55, "633 nm": 53, "650 nm": 53}, "permittivity_at_633_nm": {"ε1": 13, "ε2": 26}, "interband_ε2": {"0.5 eV": 50, "0.75 eV": 17, "1 eV": 19, "1.25 eV": 18, "1.5 eV": 19, "2 eV": 26, "3 eV": 19, "5 eV": 9.2}, "colour_CIELAB": {"L*": 79, "a*": -1, "b*": -1, "C*": 1}, "sunlight_absorbed_by_an_opaque_piece_percent": 47, "daylight_through_a_10_nm_film_percent": 16, "width_of_hyperbolic_range_eV": null, "absorption_of_a_small_sphere_in_water_um2_per_um3": {"400 to 700 nm": 9.7, "700 to 1350 nm": 3.9}, "mean_interband_ε2_from_800_to_2500_nm": 22}, "structure": {"cell": {"a": 6.036}, "sites": [["Ti", "4a", 0, 0, 0], ["Co", "4c", 0.25, 0.25, 0.25], ["Pt", "4d", 0.75, 0.75, 0.75], ["Zn", "4b", 0.5, 0.5, 0.5]], "relaxed_in": "r²SCAN", "starting_structure": "a calculated one from the Alexandria database"}, "ground_state": {"method": "r²SCAN", "program": "dft", "energy_above_hull_meV_per_atom": 0, "magnetic_order": "antiferromagnetic"}, "notes_on_the_results": {"notes": ["The free electrons' plasma energy is 3.36 eV (3.4 along a, 3.4 along b and 3.2 along c). The mean ε₁ first rises through zero at 0.82 eV, but with an ε₂ of 16 that is too damped to count as a plasmon. The lowest zero that is sharp, or has little loss, is the plasmon at 14.58 eV.", "Up to 8 eV, the mean ε₂ of the transitions between bands has local peaks of 28 at 2.3 eV and 7.7 at 7.1 eV. It is already over 1 at 0.3 eV, the lowest energy that is looked at, so no onset is given. A clear window, in which it stays under 1 just above the plasmon, is looked for only where the plasmon lies under 5 eV.", "Between 0.5 and 5 eV, a small sphere of it in water absorbs with its most prominent peak at 0.81 eV, where its cross-section for each volume is 5.3 μm² per μm³ and ε is 0.26 + 13i for the polarisation that absorbs most. By 5 eV that cross-section has risen further, to 53. The sphere's plasmon needs ε₁ near −3.5 and a small ε₂.", "From 2.96 eV to 3.06 eV, ε₁ is negative for one polarisation and positive for another, and that is the widest of several such stretches. But to count as hyperbolic it has to be larger in size than ε₂ in both, and no such range is 0.05 eV wide. Within that stretch it comes nearest at 3.00 eV, where ε is −4.1 + 19i along c and 0.16 + 19i along b.", "The order of its spins splits polarisations that the structure makes alike, so its contrast between polarisations and any hyperbolic range may owe something to that order, and aren't given as values."]}, "run_times": {"this_property": ["r²SCAN single point with independent-particle optics (8 atoms, 768 k-points, 384-point k-mesh for the optics, 125 bands, k·p interpolation between the k-points, spin-polarised): 3.5 min on 4 vCPUs (Intel Xeon)."]}}